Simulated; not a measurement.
{"formula": "GdYPt2Ga4", "space_group": "Amm2", "property": "Mössbauer parameters", "of": {"nucleus": "155Gd"}, "method": {"name": "r²SCAN", "program": "dft", "known_error": "In our tests its isomer shifts missed 17 measured ones by 0.02 mm/s on average, of a range of 0.7."}, "notes": ["The parameters are for atoms at rest. Velocities are for the γ ray of 86.5 keV. The coupling is eQVzz, for the ground level's tabulated quadrupole moment Q of +1270 mb (Stone, IAEA, INDC(NDS)-0833, 2021).", "The isomer shift is against a source in SmPd₃, from the density at the nucleus by a straight line that is fitted to the measured shifts of 17 sites. Thirteen of those sites are in closely related silicides, and none is in an oxide. In our tests on three metals, Vzz was 0.4 to 1.6 times the measured one.", "Spin–orbit coupling is left out, which can move the gradients at and beside Gd and Pt. In our tests it moved some heavy elements' by next to nothing, and Bi's in Bi₂Se₃ by over half.", "The gradients are those of the magnetic state, whose order, uneven filling of the orbitals or slight distortion can give a site a gradient or an asymmetry that the structure's symmetry forbids.", "Where the asymmetry is near 1, the signs and Vzz's axis say little.", "The remaining notes are on the crystal's structure and ground state.", "r²SCAN can choose the wrong magnetic order in a metal."], "caution": "The crystal's structure or ground state is in some doubt; see the notes after the results.", "structure": {"cell": {"a": 6.629, "b": 4.377, "c": 10.184}, "sites": [["Gd", "2a", 0, 0, 0], ["Y", "2b", 0.5, 0, 0.1713], ["Pt", "2a", 0, 0, 0.288], ["Pt", "2b", 0.5, 0, 0.8826], ["Ga", "4c", 0.197, 0, 0.716], ["Ga", "4c", 0.3041, 0, 0.4542]], "relaxed_in": "r²SCAN", "starting_structure": "a calculated one from the Open Quantum Materials Database"}, "values": {"sites": {"Gd": {"isomer_shift_mm_per_s": 0.46, "quadrupole_coupling_mm_per_s": -4.95, "Vzz_1e21_V_per_m2": -11.2, "asymmetry": 0.97, "Vzz_axis": "along c (towards a neighbouring Pt)"}}}, "ground_state": {"method": "r²SCAN", "program": "dft", "energy_above_hull_meV_per_atom": 1, "magnetic_order": "antiferromagnetic", "kind_of_order_is_decided_in_this_method": false}, "notes_on_the_results": {"notes": ["No hyperfine field is given, since in our tests at Eu and Gd its contact part was 3 to 8 times the whole measured field.", "The remaining notes are on the crystal's structure and ground state.", "The magnetic order is undecided, since the lowest states are too close to rank with confidence."]}, "run_times": {"this_property": ["r²SCAN single point with electric field gradients, 2 runs (16 atoms, spin-polarised): 8.3 min (648 k-points) and 15 min (324 k-points) on 16 vCPUs (Intel Xeon)."]}}